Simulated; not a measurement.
{"formula": "Ta6FeAl", "space_group": "Pm-3", "property": "altermagnetism and spin splitting", "method": {"name": "r²SCAN", "program": "dft", "known_error": "Its classing of a given order agreed with a second analysis for all 137 antiferromagnets in our tests, so it is as sure as the calculated order and structure."}, "notes": ["In the calculated order, spins are opposed in all of the Fe–Fe pairs at 5.13 Å and in none at 7.25 Å. The real crystal's pattern can be another.", "The values leave out spin–orbit coupling.", "The remaining notes are on the crystal's structure and ground state.", "r²SCAN puts the magnetic metals Cr, Fe and Co too low in energy beside many of their compounds, so one that has been made can seem unstable, most of all where that element is among its competing phases.", "r²SCAN can give a metal moments that are too large, or that the real one lacks, and can choose the wrong order."], "structure": {"cell": {"a": 5.13}, "sites": [["Ta", "6f", 0.2463, 0, 0.5], ["Fe", "1a", 0, 0, 0], ["Al", "1b", 0.5, 0.5, 0.5]], "relaxed_in": "r²SCAN", "starting_structure": "a guess, made by putting other elements into a known structure and scaling its cell"}, "values": {"is_altermagnet": false, "largest_spin_moment_within_a_sphere_μB": 2.23}, "ground_state": {"method": "r²SCAN", "program": "dft", "energy_above_hull_meV_per_atom": 66, "magnetic_order": "antiferromagnetic"}, "notes_on_the_results": {"notes": ["It isn't an altermagnet, since a translation takes one spin's atoms to the other's, which makes the two spins' bands the same at every k-point. None of the orders that were searched is one."]}}